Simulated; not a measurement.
{"formula": "Sr3ScZr2As6", "space_group": "C2/m", "property": "relaxed structure and formation energy", "method": {"name": "r²SCAN+rVV10", "program": "dft"}, "notes": ["A learned potential took the relaxation's first steps, and DFT finished it. No distortion of lower symmetry was looked for, except any that an order of spins or orbitals brings, so the crystal may be unstable against one.", "The hull is built from a list of measured and predicted phases of these elements, in the same method. Most of those were relaxed by a learned potential and then loosely by DFT, which in a few left the potential's cell as it was.", "In our tests the cohesive energies of 22 transition metals missed by 0.4 eV per atom on average, and a compound carries its elements' errors in proportion.", "The states at the Fermi level are averaged over about 0.1 eV.", "A label such as Sr1 counts that element's sites, in the structure's order.", "Our list of phases has no other structure of this formula, so none was compared."], "values": {"formation_energy_eV_per_atom": -1.381, "energy_above_hull_meV_per_atom": 32, "cohesive_energy_eV_per_atom": 4.75, "band_gap_eV": 0.0, "states_at_fermi_level_per_eV_per_atom": 0.23, "unenhanced_sommerfeld_coefficient_mJ_per_K2_per_mol_of_atoms": 0.55, "density_g_per_cm3": 5.23, "volume_Å3_per_atom": 24.86, "magnetic_order": "none", "dimensions_of_bonding": 3, "is_polar": false, "nearest_neighbours_Å": {"Zr–As": 2.76, "Sc–As": 2.78, "Sr–As": 3.08}, "neighbours": {"Sr1": "6 As (2 at 3.08 and 4 at 3.09 Å) [SrAs₆ octahedron, angles 81 to 99°]", "Sr2": "6 As (2 at 3.08, 2 at 3.09 and 2 at 3.10 Å) [SrAs₆ octahedron, angles 81 to 99°]", "Sc": "6 As at 2.78 Å [ScAs₆ octahedron, angles 86 to 94°]", "Zr": "6 As at 2.76 Å [ZrAs₆ octahedron, angles 86 to 94°]", "As1": "2 Zr at 2.76 Å, 1 Sc at 2.78 Å and 3 Sr (1 at 3.08 and 2 at 3.09 Å)", "As2": "2 Zr at 2.76 Å, 1 Sc at 2.78 Å and 3 Sr (1 at 3.08, 1 at 3.09 and 1 at 3.10 Å)"}, "lowest_mixture_of_other_formulas": [{"formula": "SrZrAs2", "space_group": "R-3m", "share_of_atoms": 0.667, "formation_energy_eV_per_atom": -1.393, "structure_is_from": "Alexandria"}, {"formula": "ScAs", "space_group": "Fm-3m", "share_of_atoms": 0.167, "formation_energy_eV_per_atom": -1.612, "structure_is_from": "the Materials Project"}, {"formula": "SrAs", "space_group": "P-62m", "share_of_atoms": 0.167, "formation_energy_eV_per_atom": -1.297, "structure_is_from": "the Materials Project"}], "energy_above_that_mixture_meV_per_atom": 32}, "structure": {"cell": {"a": 7.002, "b": 12.124, "c": 7.405, "beta": 108.36}, "sites": [["Sr", "2a", 0, 0, 0], ["Sr", "4g", 0, 0.3338, 0], ["Sc", "2d", 0, 0.5, 0.5], ["Zr", "4h", 0, 0.1669, 0.5], ["As", "4i", 0.2352, 0, 0.7118], ["As", "8j", 0.2384, 0.3323, 0.7119]], "relaxed_in": "r²SCAN+rVV10", "before_relaxation": {"source": "a calculated one from the Alexandria database", "space_group": "C2/m", "cell": {"a": 7.032, "b": 12.186, "c": 7.474, "beta": 108.33}, "sites": [["Sr", "2a", 0, 0, 0], ["Sr", "4g", 0, 0.3336, 0], ["Sc", "2d", 0, 0.5, 0.5], ["Zr", "4h", 0, 0.1668, 0.5], ["As", "4i", 0.2355, 0, 0.712], ["As", "8j", 0.2382, 0.3325, 0.7118]]}}, "notes_on_the_results": {"notes": ["Through its 6 As, each Sr shares edges with 6 Sr, 2 Sc and 4 Zr, and corners with 2 Sc and 4 Zr. Through its 6 As, Sc shares edges with 6 Sr and 6 Zr, and corners with 6 Sr. Through its 6 As, Zr shares edges with 6 Sr, 3 Sc and 3 Zr, and corners with 6 Sr.", "The formation energy is relative to fcc Sr (ferromagnetic in r²SCAN+rVV10, unlike the real metal; the moments lower that metal by about 8 meV per Sr atom), hcp Sc (ferromagnetic in r²SCAN+rVV10, unlike the real metal; the moments lower that metal by about 40 meV per Sc atom), ω-Zr (lower in r²SCAN+rVV10 than its usual form) and grey As.", "No moments survive from a start with parallel spins."], "on_the_method": {"known_error": "On compounds with a large volume per atom in our tests, it missed measured formation enthalpies by 0.06 eV per atom and volumes by 1.7% on average. Its competing phases and elements may have used any of our builds. Put on one zero, their energies agreed within 0.13 meV per atom in nine of ten, but about one magnetic run in fifty ended in another state."}}, "run_times": {"relaxation_and_ground_state": ["The learned potential PET-MAD, first guess at the structure, which DFT may not use (12 atoms): 10 s on 4 vCPUs (AMD EPYC).", "r²SCAN+rVV10 single point (12 atoms, 32 k-points, spin-polarised): 24 s on 4 vCPUs (AMD EPYC).", "r²SCAN+rVV10 single point, 3 runs (12 atoms): from 8 s (5×5×5 k-mesh, light settings) to 13 s (5×5×5 k-mesh, spin-polarised, light settings) on 16 vCPUs (AMD EPYC), summing to 34 s.", "r²SCAN+rVV10 relaxation (12 atoms, 135 k-points, 4 steps): 14 s on 16 vCPUs (AMD EPYC).", "r²SCAN+rVV10 single point with band energies (12 atoms, 160 k-points, bands at 227 k-points): 26 s on 16 vCPUs (AMD EPYC).", "Together these used 22 vCPU-minutes."]}}